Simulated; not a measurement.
{"formula": "C4H4Br2O4", "space_group": "P2_1/c", "property": "effective masses", "method": {"name": "r²SCAN+rVV10 without spin–orbit coupling or phonons, as the bare bands' conductivity masses, averaged over each edge's carriers at 300 K", "program": "The DFT code and BoltzTraP2 26.3.1"}, "notes": ["A carrier's mass is the harmonic mean over directions.", "The distance to the next band is the least at one k-point, among the states within 0.1 eV of the edge.", "A density-of-states mass gives the effective density of states at 300 K, and can lie under the conductivity mass where a band isn't parabolic.", "Coordinates of k are in the reciprocal axes of the conventional cell.", "The remaining notes are on the crystal's structure and ground state.", "In a crystal of molecules, the gap in r²SCAN+rVV10 was typically 35 to 45% narrower than by G₀W₀ in our tests."], "structure": {"cell": {"a": 12.589, "b": 5.967, "c": 10.054, "beta": 112.01}, "sites": [["C", "4e", 0.1407, 0.1344, 0.3138], ["C", "4e", 0.1473, 0.6308, 0.5792], ["C", "4e", 0.252, 0.0256, 0.323], ["C", "4e", 0.2543, 0.5108, 0.6755], ["H", "4e", 0.0429, 0.168, 0.4186], ["H", "4e", 0.0559, 0.6811, 0.3818], ["H", "4e", 0.2652, 0.1444, 0.1252], ["H", "4e", 0.2661, 0.6281, 0.8855], ["O", "4e", 0.0806, 0.2396, 0.2078], ["O", "4e", 0.0868, 0.734, 0.6287], ["O", "4e", 0.1182, 0.0997, 0.429], ["O", "4e", 0.129, 0.607, 0.4431], ["Br", "4e", 0.3747, 0.2298, 0.4343], ["Br", "4e", 0.3841, 0.701, 0.6858]], "relaxed_in": "r²SCAN+rVV10", "starting_structure": "a measured one from the Crystallography Open Database"}, "values": {"electron_mass_mₑ": 4.2, "electron_masses_by_direction_mₑ": {"at 13° from the normal to the bc plane": 3.1, "along b": 4.5, "at 13° from c": 6.0}, "electron_density_of_states_mass_mₑ": 5.2, "effective_density_of_conduction_states_at_300_K_per_cm3": 3e+20, "conduction_bottom_at": "near k = (0.33, 0, −0.17)", "distance_to_the_next_conduction_band_eV": 0.0, "hole_mass_mₑ": 4.8, "hole_masses_by_direction_mₑ": {"along b": 2.8, "along c": 4.1, "normal to the bc plane": 42}, "hole_density_of_states_mass_mₑ": 4.3, "effective_density_of_valence_states_at_300_K_per_cm3": 2.2e+20, "valence_top_at": "Γ", "distance_to_the_next_valence_band_eV": 0.02}, "ground_state": {"method": "r²SCAN+rVV10", "program": "dft", "energy_above_hull_meV_per_atom": 145, "magnetic_order": "none"}, "notes_on_the_results": {"notes": ["The remaining notes are on the crystal's structure and ground state.", "Its volume ends 6% smaller than in the measured structure from which it began. The calculation leaves out thermal and zero-point expansion.", "Another structure of this formula, a measured one (COD 2207889) in space group C2/c, lies 12 meV per atom below the crystal."], "on_the_method": {"known_error": "We have no test on crystals of molecules or on bands as narrow as its electrons' and holes', whose masses depend strongly on the functional, and whose real carriers often hop as small polarons."}}, "run_times": {"this_property": ["r²SCAN+rVV10 single point with band energies, 6 runs (56 atoms, 12 k-points): from 11 s (bands at 1 k-point) to 1.8 min (bands at 205 k-points) on 16 vCPUs (Intel Xeon), summing to 6.3 min.", "BoltzTraP2, band interpolation and Boltzmann transport (56 atoms, 14 bands, 429 irreducible k-points): 5 s on 4 vCPUs (AMD EPYC).", "Together these used 1.7 vCPU-hours."]}}